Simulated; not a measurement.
{"formula": "C18H28Cl4N4O10S2Zn", "space_group": "P-1", "property": "surface energy and band edges", "of": {"face": "(1 0 0)", "termination": "H, with H (out of CH2) at 0.18 Å, half a plane of H at 0.61 Å, C at 0.85 Å, CH (out of CH2) at 1.04 Å and H at 1.27 Å beneath it as cut"}, "method": {"name": "r²SCAN+rVV10 on a slab, with HSE06 for the band edges that are marked so", "program": "dft", "known_error": "In our tests on ten faces, ionisation energies were on average 0.4 eV off in HSE06 and 0.8 in r²SCAN, and up to 1.1 and 1.7 too low (MgO), and seven faces' affinities 0.3 and 0.4 eV off on average, and up to 0.9 and 1.2; the surface energy is untested."}, "notes": ["Layers, chains or molecules can stay where the learned potential left them, with forces under the limit, so the outer atoms' moves are unsure.", "The cut isn't flat, but goes round some atoms.", "The cut breaks no bond between nearest neighbours.", "The slab is bare and stoichiometric. A learned potential (PET-OMat) chose its cut and starting positions, from which r²SCAN+rVV10 relaxed it, with its middle held. A reconstruction may have been missed.", "The remaining notes are on the crystal's structure and ground state.", "The gap in r²SCAN+rVV10 is typically 20 to 30% too narrow, by our tests."], "structure": {"cell": {"a": 7.912, "b": 9.174, "c": 9.801, "alpha": 88.05, "beta": 96.67, "gamma": 108.41}, "sites": [["N", "2i", 0.3102, 0.2811, 0.7056], ["N", "2i", 0.3164, 0.7156, 1.0015], ["H", "2i", 0.1065, 0.7215, 0.1026], ["H", "2i", 0.1219, 0.3961, 0.7188], ["H", "2i", 0.2136, 0.4138, 0.5589], ["H", "2i", 0.1813, 0.517, 0.103], ["H", "2i", 0.3461, 0.5165, 0.7039], ["H", "2i", 0.303, 0.0822, 0.8083], ["H", "2i", 0.2474, 0.4847, 0.943], ["H", "2i", 0.4096, 0.5398, 0.089], ["H", "2i", 0.4353, 0.2835, 0.529], ["H", "2i", 0.4445, 0.2619, 0.0809], ["H", "2i", 0.4949, 0.9073, 0.9177], ["H", "2i", 0.4207, 0.6191, 0.3279], ["H", "2i", 0.499, 0.1759, 0.6687], ["H", "2i", 0.3768, 0.7571, 0.7988], ["Zn", "1a", 0, 0, 0], ["C", "2i", 0.0513, 0.1168, 0.3992], ["C", "2i", 0.0874, 0.8894, 0.5219], ["C", "2i", 0.1404, 0.0073, 0.4255], ["C", "2i", 0.2063, 0.787, 0.0363], ["C", "2i", 0.2426, 0.4094, 0.6704], ["C", "2i", 0.2368, 0.171, 0.7919], ["C", "2i", 0.2872, 0.5553, 0.036], ["C", "2i", 0.4657, 0.2799, 0.6403], ["C", "2i", 0.4432, 0.7836, 0.9033], ["O", "2i", -0.0121, 0.3344, 0.235], ["O", "2i", 0.1039, 0.1646, 0.8518], ["O", "2i", 0.1385, 0.1702, 0.1485], ["O", "2i", 0.2144, 0.9203, 0.9991], ["O", "2i", 0.2967, 0.3578, 0.3249], ["S", "2i", 0.1232, 0.2593, 0.2655], ["Cl", "2i", 0.1939, 0.7515, 0.5321], ["Cl", "2i", 0.3239, 0.0174, 0.3433]], "relaxed_in": "r²SCAN+rVV10", "starting_structure": "a measured one from the Crystallography Open Database", "slab": {"atoms": 201, "thickness_A": 22.4, "surface_cell": {"a": 9.17, "b": 9.8, "gamma": 88.1}}}, "values": {"surface_energy_J_per_m2": 0.13, "ionisation_energy_eV": 5.75, "electron_affinity_eV": 2.12, "ionisation_energy_hse06_eV": 6.23, "electron_affinity_hse06_eV": 1.81, "gap_at_face_eV": 3.63, "tensile_surface_stress_averaged_over_directions_N_per_m": 0.1, "outer_atoms_move_out_from_slab_middle_A": {"H": -0.02}}, "ground_state": {"method": "r²SCAN+rVV10", "program": "dft", "energy_above_hull_meV_per_atom": 275, "magnetic_order": "none"}, "notes_on_the_results": {"notes": ["The remaining notes are on the crystal's structure and ground state.", "Its volume ends 6% smaller than in the measured structure from which it began. The calculation leaves out thermal and zero-point expansion."]}, "run_times": {"this_property": ["The learned potential PET-OMat, first guess at the structure, which DFT may not use (67 atoms): 27 s on 4 vCPUs (AMD EPYC).", "The learned potential PET-OMat, screening and relaxations of candidate slabs, 6 runs: from 11 s (at most 128 atoms) to 28 min (at most 200 atoms, 10 faces) on 16 vCPUs (AMD EPYC), summing to 47 min.", "r²SCAN+rVV10 relaxation in a fixed cell, 6 runs (cell with vacuum): from 72 s (201 atoms, 6 k-points, 9 steps) to 4.3 min (134 atoms, 4 k-points, 21 steps) on 16 vCPUs, summing to 15 min.", "r²SCAN+rVV10 single point, 12 runs: from 12 s (67 atoms, 3×3×3 k-mesh) to 87 s (201 atoms, 9 k-points, cell with vacuum) on 16 vCPUs, summing to 7.8 min.", "r²SCAN+rVV10 single point with band energies, 5 runs: from 7 s (67 atoms, 12 k-points, bands at 1 k-point) to 2.2 min (201 atoms, 9 k-points, bands at 14 k-points, cell with vacuum) on 16 vCPUs, summing to 4.9 min.", "HSE06 single point with band energies (67 atoms, 12 k-points, bands at 2 k-points): 57 s on 32 vCPUs (Intel Xeon).", "HSE06 single point, 3 runs (134 atoms, 4 k-points, cell with vacuum): 81 s to 4.9 min each on 16 vCPUs, summing to 7.8 min.", "Together these used 23 vCPU-hours.", "These runs were for 3 cuts of its faces together."]}}